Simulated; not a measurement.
{"formula": "SnB4O7", "space_group": "Pmn2_1", "property": "band gap under pressure", "method": {"name": "r²SCAN, from cells of slightly less and more volume with the shape and atoms relaxed, at 0 K", "program": "dft", "known_error": "In our tests of r²SCAN on nine mostly stiff crystals without moments, the gap's dE/d ln V was on average 1.0 eV from the measured one and its dE/dP 7 meV per GPa, though a soft crystal's error per GPa can be many times that."}, "notes": ["The slopes leave out spin–orbit coupling, which can change them.", "The remaining notes are on the crystal's structure and ground state.", "The measured crystal that matches it was made under high pressure, and may be only metastable at normal pressure.", "The gap in r²SCAN is typically 20 to 30% too narrow, by our tests."], "caution": "Some of these results are doubtful; see the notes after them.", "structure": {"cell": {"a": 10.872, "b": 4.451, "c": 4.237}, "sites": [["Sn", "2a", 0, 0.1705, 0], ["B", "4b", 0.1227, 0.6721, 0.445], ["B", "4b", 0.2489, 0.8238, 0.9143], ["O", "2a", 0, 0.768, 0.3361], ["O", "4b", 0.1382, 0.7273, 0.7744], ["O", "4b", 0.143, 0.3591, 0.3645], ["O", "4b", 0.2189, 0.8713, 0.2684]], "relaxed_in": "r²SCAN", "starting_structure": "a measured one from the Crystallography Open Database"}, "values": {"gap_slope_with_pressure_meV_per_GPa": 0.8, "gap_slope_with_log_volume_eV": -0.12, "least_direct_gap_slope_with_log_volume_eV": -1.32, "hydrostatic_bulk_modulus_GPa": 146}, "ground_state": {"method": "r²SCAN", "program": "dft", "energy_above_hull_meV_per_atom": 0, "band_gap_eV": 4.06, "band_gap_with_spin_orbit_eV": 4.01, "magnetic_order": "none"}, "notes_on_the_results": {"notes": ["With 2% less and more volume (steps of 0.02 in ln V), and the shape and atoms relaxed, the pressure changes by +3.06 and −2.79 GPa, which is a bulk modulus of 146 GPa. Each 1% of volume changes a by 0.36%, b by 0.32% and c by 0.32%.", "The r²SCAN gap changes by +6 meV when squeezed and by +2 meV when stretched, so dE/d ln V is −0.12 eV and dE/dP is 0.8 meV per GPa. The two sides differ, so that slope is rough.", "The least direct gap changes by +28 meV when squeezed and by −24 meV when stretched, so its dE/d ln V is −1.32 eV and its dE/dP is 9.0 meV per GPa.", "A slope of under 1 eV in the volume is within the method's error, so even its sign is unsure."]}, "run_times": {"this_property": ["r²SCAN relaxation in a fixed cell, 6 runs (24 atoms, 196 k-points): from 15 s (2 steps) to 26 s (5 steps) on 16 vCPUs (AMD EPYC), summing to 2.2 min.", "r²SCAN single point with band energies, 3 runs (24 atoms, bands at 49 k-points): from 9 s (60 k-points) to 11 s (48 k-points) on 16 vCPUs (AMD EPYC), summing to 31 s.", "Together these used 43 vCPU-minutes."]}}